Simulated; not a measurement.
{"material": "amorphous SiO₂/largely crystalline HfO₂ with an oxide layer of 75% Ac and 25% Y", "family": "dipole layers between amorphous silica and largely crystalline hafnia", "design": {"dopant": "Y", "codopant": "Ac", "share": 75}, "added_cations_1e14_per_cm2": {"Ac": 5.44, "Y": 1.81}, "method": "Learned potentials made this structure. NEP89 quenched the two films, and PET-MAD relaxed them, and then, with every mass set to 25 u, melted the middle of the stack at 5000 K, held it at 3200 K for 4.5 ps, cooled it to 1400 K in 9 ps and then to 100 K, and relaxed it. r²SCAN at 500 eV (PAW, Γ point, dipole correction) then relaxed it for up to 12 steps, towards 0.12 eV/Å. Atoms tagged 0 stayed where the potentials put them, and those tagged 2 moved as one body. The undoped stacks' and crystalline oxides' values were calculated beforehand in the DFT code, with the same PAW files. A threshold shift is the vacuum step of a blank, which is the same stack with a layer of HfO₂, less this stack's.", "check_against_measurements": "This method missed its check: for six elements, differences between mean shifts were 0.32 V off, where 0.25 was allowed and predicting no change gives 0.44. That supports a large change's direction, and not its size. The other quantities are unchecked. No measured shift was compared for Ac. Measured with Y alone, in other stacks: −0.14 V for 0.1 nm of its oxide, and −0.22 V for 0.7 nm (Zheng et al., IEEE Transactions on Electron Devices, 2022).", "limits": "There is no silicon channel, gate metal or fixed charge, and the layer was put at the interface by hand. The potentials have no explicit long-range electrostatics. PET-MAD's energies favour large dipoles more than r²SCAN's do, so it probably exaggerates differences between layers. The slab's free faces can set its gap. The melt's height is fixed by an assumed volume for each oxide, which the added thickness mostly repeats.", "note": "This is one small glass. Its step scatters from glass to glass by 0.6 to 1.2 V, depending on the layer, so only the mean of many is a prediction. A state's shares are as the DFT code divides it among the atoms, and another division would give other shares.", "zero_of_the_shifts": "The blank only adds HfO₂ to HfO₂, which should shift nothing, yet its vacuum step lies 0.26 ± 0.05 V from that of the stack with no layer, for an unknown cause. So the zero of these shifts is unsure by about that much, and those from the blank were mostly more negative than the measured ones.", "threshold_shift_of_all_cells_V": {"mean": -0.555, "standard_error": 0.07, "cells": 128, "mean_from_the_stack_with_no_layer": -0.291}, "r2SCAN": {"vacuum_step_hafnia_less_silica_eV": -1.384, "slab_gap_eV": 3.399, "highest_filled_state_shares": {"O": 0.94, "Si": 0.04, "Hf": 0.0, "Y": 0.0, "Ac": 0.01}, "lowest_empty_state_shares": {"O": 0.47, "Si": 0.0, "Hf": 0.52, "Y": 0.0, "Ac": 0.0}, "threshold_shift_V": -0.445, "largest_force_left_eV_per_angstrom": 0.076, "dopants": {"Ac": {"effective_coordination_number": 6.03, "oxygen_bond_angstrom": 2.574, "share_of_its_oxygens_on_Si": 0.48, "share_of_its_oxygens_on_Hf": 0.61}, "Y": {"effective_coordination_number": 4.05, "oxygen_bond_angstrom": 2.194, "share_of_its_oxygens_on_Si": 0.67, "share_of_its_oxygens_on_Hf": 0.17}}, "Si_O_Si_bridges": 40, "oxygens_on_one_Si": 16, "O_O_bonds": 0}, "structure_from_the_learned_potentials": {"cell_angstrom": [10.5, 10.5, 30.0], "elements": "O O Si O O Si O O O O Si Si O Si O O Si Si Si O Si O O O Si Si O O O O Si Si O O O O Si O O O O O Si O Si Si O Si O O O O Si O O O O O O O O Si O Si Si Si O O Si O O O O O Hf O O O O O O Hf Hf Hf Hf O Hf Hf O O O O O O O Hf O Hf O O O O O O Hf O Hf Hf O O Hf O Hf O O O O O Hf Hf Hf O O Hf O O O Hf O O O Hf Hf O O Hf O O O O Hf Hf O O O Y O O Ac O Ac Ac Ac O O Ac O Y Ac O O O O O", "tags": "10011100110111100111001010010100011010000001010000110001011001111111010121122121211112211111222221211221122211222122111111112222111221221211222211111111111111111111", "positions_angstrom": [[2.656, 3.331, 12.2], [4.109, 6.675, 7.603], [1.584, 4.051, 8.126], [6.182, 9.742, 12.027], [8.968, 5.287, 11.463], [2.861, 3.313, 10.572], [2.352, 7.379, 5.85], [8.678, 5.124, 7.743], [3.002, 9.645, 10.011], [8.865, 3.23, 9.85], [1.629, 8.667, 6.57], [8.556, 6.418, 12.578], [10.035, 7.077, 13.002], [1.519, 8.985, 9.748], [3.82, 10.217, 12.727], [1.655, 8.47, 8.196], [7.398, 9.168, 8.659], [1.088, 7.203, 12.382], [7.555, 9.136, 18.243], [3.665, 8.0, 15.871], [3.836, 0.393, 6.428], [2.869, 3.189, 7.658], [1.285, 7.766, 10.864], [0.127, 3.354, 7.962], [2.527, 4.575, 13.301], [7.943, 5.652, 6.379], [7.91, 9.407, 5.559], [8.761, 10.212, 12.418], [6.96, 10.434, 7.739], [4.948, 0.854, 10.523], [5.672, 6.67, 8.023], [6.789, 10.482, 6.118], [5.194, 10.15, 5.878], [0.403, 10.099, 9.988], [1.856, 8.038, 13.521], [5.534, 3.272, 6.784], [7.68, 9.286, 11.659], [0.074, 8.82, 6.082], [6.182, 8.06, 8.718], [6.534, 6.389, 6.691], [7.602, 4.289, 5.507], [2.514, 9.981, 6.176], [3.943, 3.288, 6.429], [6.182, 8.787, 14.41], [9.007, 8.393, 6.285], [6.255, 9.797, 15.609], [3.984, 0.674, 8.033], [2.973, 6.073, 6.597], [8.116, 2.613, 7.41], [3.692, 1.853, 5.674], [2.587, 1.758, 10.134], [1.755, 4.182, 9.76], [9.042, 3.619, 8.258], [3.614, 4.779, 5.774], [7.008, 1.477, 5.474], [5.047, 6.211, 11.436], [8.846, 6.849, 5.732], [4.324, 3.86, 10.278], [8.608, 2.669, 12.357], [8.65, 8.45, 7.883], [5.913, 5.393, 8.991], [3.636, 0.581, 9.616], [5.85, 5.881, 16.554], [8.268, 3.827, 11.287], [5.118, 0.493, 12.116], [5.465, 5.001, 10.512], [7.796, 7.698, 11.892], [6.665, 4.108, 11.239], [7.038, 2.917, 6.244], [7.889, 9.679, 10.093], [1.665, 5.462, 7.348], [5.389, 1.765, 13.061], [0.47, 6.029, 24.52], [7.015, 10.494, 18.941], [3.072, 4.456, 20.23], [8.11, 7.77, 22.511], [5.389, 0.775, 22.706], [7.211, 0.624, 15.522], [8.154, 2.518, 24.466], [1.826, 9.206, 20.27], [0.464, 2.529, 24.525], [3.341, 9.562, 17.17], [3.296, 7.878, 20.392], [7.641, 5.224, 17.346], [4.064, 6.465, 17.106], [0.462, 9.532, 24.526], [6.862, 4.27, 24.093], [6.812, 6.829, 20.772], [1.312, 1.033, 19.123], [6.701, 8.892, 16.92], [4.089, 2.85, 15.947], [4.683, 6.193, 20.876], [8.11, 4.267, 22.508], [8.154, 9.515, 24.471], [5.389, 4.275, 22.703], [1.612, 7.78, 24.097], [0.139, 0.777, 22.709], [2.919, 0.62, 20.292], [2.86, 7.786, 22.51], [0.856, 2.835, 17.058], [2.017, 0.295, 16.331], [8.11, 0.766, 22.513], [5.389, 7.778, 22.705], [2.036, 6.326, 20.17], [2.453, 3.834, 16.513], [0.137, 7.779, 22.71], [4.274, 2.525, 22.992], [6.86, 7.77, 24.096], [9.337, 1.146, 18.499], [3.782, 2.528, 20.721], [1.61, 0.78, 24.1], [8.159, 6.014, 24.466], [9.525, 2.524, 22.994], [6.774, 5.303, 19.38], [5.713, 2.523, 24.52], [2.905, 9.531, 24.47], [9.447, 2.497, 20.827], [1.32, 3.796, 19.961], [8.028, 3.99, 20.362], [0.232, 10.451, 17.423], [0.11, 2.735, 18.894], [6.932, 2.395, 19.995], [1.652, 5.671, 12.495], [8.325, 0.788, 20.286], [2.861, 4.278, 22.507], [2.91, 6.03, 24.461], [2.908, 2.533, 24.469], [9.527, 6.024, 22.994], [0.476, 1.179, 13.104], [4.279, 9.59, 20.946], [9.166, 9.052, 18.058], [9.523, 9.526, 22.997], [6.859, 0.77, 24.097], [9.138, 6.314, 16.785], [5.717, 6.023, 24.517], [4.277, 6.026, 22.988], [9.305, 9.616, 20.872], [0.139, 4.274, 22.709], [7.233, 3.562, 16.352], [3.986, 7.914, 18.48], [1.615, 4.277, 24.095], [4.273, 9.527, 22.996], [5.712, 9.523, 24.524], [2.86, 0.784, 22.514], [9.022, 4.096, 18.645], [9.048, 0.859, 14.238], [10.029, 10.053, 15.614], [8.757, 6.036, 20.877], [0.41, 7.423, 15.634], [7.687, 5.728, 13.719], [5.78, 1.886, 17.644], [2.628, 1.206, 14.149], [6.04, 3.921, 14.18], [1.818, 3.792, 14.536], [4.802, 10.483, 16.044], [4.472, 7.782, 13.209], [3.94, 5.158, 13.827], [10.095, 1.121, 11.188], [10.463, 7.719, 19.762], [2.221, 5.82, 16.41], [3.614, 4.563, 18.238], [7.152, 7.998, 19.352], [1.259, 8.698, 17.612], [3.963, 0.405, 18.588]]}, "structure_after_r2SCAN": {"cell_angstrom": [10.5, 10.5, 30.0], "elements": "O O Si O O Si O O O O Si Si O Si O O Si Si Si O Si O O O Si Si O O O O Si Si O O O O Si O O O O O Si O Si Si O Si O O O O Si O O O O O O O O Si O Si Si Si O O Si O O O O O Hf O O O O O O Hf Hf Hf Hf O Hf Hf O O O O O O O Hf O Hf O O O O O O Hf O Hf Hf O O Hf O Hf O O O O O Hf Hf Hf O O Hf O O O Hf O O O Hf Hf O O Hf O O O O Hf Hf O O O Y O O Ac O Ac Ac Ac O O Ac O Y Ac O O O O O", "tags": "10011100110111100111001010010100011010000001010000110001011001111111010121122121211112211111222221211221122211222122111111112222111221221211222211111111111111111111", "positions_angstrom": [[2.774, 3.462, 12.156], [4.109, 6.675, 7.603], [1.584, 4.051, 8.126], [6.255, 9.887, 11.972], [8.945, 5.376, 11.352], [2.888, 3.336, 10.536], [2.352, 7.379, 5.85], [8.678, 5.124, 7.743], [2.981, 9.674, 9.998], [8.876, 3.249, 9.846], [1.629, 8.667, 6.57], [8.56, 6.501, 12.492], [10.037, 7.131, 12.94], [1.495, 9.041, 9.71], [3.858, 10.269, 12.636], [1.655, 8.47, 8.196], [7.398, 9.168, 8.659], [1.07, 7.269, 12.3], [7.854, 9.207, 17.987], [3.787, 8.058, 15.673], [3.836, 0.393, 6.428], [2.869, 3.189, 7.658], [1.203, 7.825, 10.783], [0.127, 3.354, 7.962], [2.534, 4.702, 13.238], [7.943, 5.652, 6.379], [7.91, 9.407, 5.559], [8.84, 10.312, 12.363], [6.96, 10.434, 7.739], [4.959, 0.897, 10.453], [5.672, 6.67, 8.023], [6.789, 10.482, 6.118], [5.194, 10.15, 5.878], [0.398, 10.181, 9.844], [1.852, 8.121, 13.406], [5.534, 3.272, 6.784], [7.736, 9.389, 11.641], [0.074, 8.82, 6.082], [6.182, 8.06, 8.718], [6.534, 6.389, 6.691], [7.602, 4.289, 5.507], [2.514, 9.981, 6.176], [3.943, 3.288, 6.429], [6.365, 8.774, 14.234], [9.007, 8.393, 6.285], [6.488, 9.792, 15.42], [3.984, 0.674, 8.033], [2.973, 6.073, 6.597], [8.116, 2.613, 7.41], [3.692, 1.853, 5.674], [2.571, 1.782, 10.128], [1.761, 4.204, 9.749], [9.042, 3.619, 8.258], [3.614, 4.779, 5.774], [7.008, 1.477, 5.474], [4.985, 6.115, 11.424], [8.846, 6.849, 5.732], [4.354, 3.794, 10.132], [8.627, 2.79, 12.37], [8.65, 8.45, 7.883], [5.913, 5.393, 8.991], [3.622, 0.606, 9.611], [5.938, 5.897, 16.382], [8.275, 3.9, 11.267], [5.145, 0.573, 12.054], [5.45, 4.946, 10.478], [7.823, 7.79, 11.808], [6.668, 4.088, 11.194], [7.038, 2.917, 6.244], [7.925, 9.732, 10.054], [1.665, 5.462, 7.348], [5.348, 1.866, 12.972], [0.656, 6.142, 24.324], [7.261, 10.538, 18.694], [3.255, 4.58, 20.023], [8.296, 7.884, 22.315], [5.575, 0.888, 22.51], [7.407, 0.635, 15.331], [8.34, 2.632, 24.27], [2.042, 9.331, 20.079], [0.65, 2.642, 24.329], [3.544, 9.625, 16.998], [3.497, 7.994, 20.185], [7.754, 5.29, 17.152], [4.157, 6.523, 16.895], [0.648, 9.645, 24.33], [7.048, 4.383, 23.897], [7.032, 6.955, 20.545], [1.531, 1.23, 18.998], [7.008, 8.863, 16.689], [4.158, 2.968, 15.758], [4.865, 6.311, 20.694], [8.296, 4.381, 22.312], [8.34, 9.628, 24.275], [5.575, 4.388, 22.507], [1.798, 7.894, 23.901], [0.325, 0.89, 22.513], [3.122, 0.736, 20.1], [3.046, 7.899, 22.314], [0.958, 2.872, 16.9], [2.327, 0.491, 16.246], [8.296, 0.88, 22.317], [5.575, 7.891, 22.509], [2.234, 6.455, 19.985], [2.526, 3.934, 16.356], [0.323, 7.893, 22.514], [4.46, 2.639, 22.796], [7.046, 7.884, 23.9], [9.555, 1.26, 18.363], [3.97, 2.65, 20.556], [1.796, 0.893, 23.904], [8.345, 6.128, 24.27], [9.711, 2.637, 22.798], [6.92, 5.415, 19.212], [5.899, 2.636, 24.324], [3.091, 9.644, 24.274], [9.61, 2.619, 20.654], [1.484, 3.961, 19.798], [8.161, 4.081, 20.171], [0.517, 10.684, 17.24], [0.267, 2.886, 18.757], [7.104, 2.467, 19.8], [1.656, 5.748, 12.376], [8.503, 0.885, 20.069], [3.047, 4.391, 22.311], [3.096, 6.143, 24.265], [3.094, 2.646, 24.273], [9.713, 6.137, 22.798], [0.532, 1.364, 12.836], [4.508, 9.677, 20.768], [9.457, 9.193, 17.76], [9.709, 9.64, 22.801], [7.045, 0.883, 23.901], [9.232, 6.41, 16.652], [5.903, 6.137, 24.321], [4.463, 6.14, 22.792], [9.496, 9.733, 20.686], [0.325, 4.388, 22.513], [7.396, 3.615, 16.174], [4.192, 7.966, 18.277], [1.801, 4.39, 23.899], [4.459, 9.64, 22.8], [5.898, 9.636, 24.328], [3.046, 0.897, 22.318], [9.159, 4.194, 18.468], [9.174, 1.15, 14.094], [10.349, 10.425, 15.413], [8.94, 6.132, 20.701], [0.462, 7.628, 15.522], [7.7, 5.796, 13.618], [5.93, 1.917, 17.409], [2.639, 1.32, 13.985], [6.032, 4.037, 14.082], [1.785, 3.893, 14.43], [5.066, 10.468, 15.937], [4.491, 7.856, 13.117], [3.881, 5.334, 13.862], [10.076, 1.201, 11.014], [10.633, 7.83, 19.535], [2.251, 5.92, 16.335], [3.756, 4.642, 18.055], [7.56, 8.058, 19.127], [1.49, 8.885, 17.427], [4.162, 0.46, 18.435]]}, "run_times": ["melt and quench of 2 cells with the learned potential PET-MAD, 64 runs (164 atoms): 2,298 to 8,428 s each on 4 vCPUs (AMD EPYC, Intel Xeon).", "r²SCAN relaxation, 128 runs (164 atoms): 363 to 3,059 s each on 16 vCPUs (AMD EPYC, Intel Xeon).", "HSE06 single point, 4 runs (164 atoms): 1,008 to 1,417 s each on 16 vCPUs (AMD EPYC, Intel Xeon)."]}